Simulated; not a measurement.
{"formula": "BaSrNI", "space_group": "R-3m", "property": "phonon spectrum", "method": {"name": "harmonic phonons by finite displacements in r²SCAN+rVV10", "program": "The DFT code for the forces and phonopy 4.13 for the interpolation, with our own scripts for the force constants and sums", "known_error": "In our tests of r²SCAN on insulators without moments, the highest optical frequency at Γ, without any longitudinal shift, was typically 1.3% from the measured one (91 crystals) and the entropy at 298 K 1.2% (62), with nine in ten within about 6 and 4%, but one soft polar mode was 30% too low."}, "notes": ["The force constants are from frozen waves at 4 distinct wavevectors, on a superlattice that is at least 8 Å across.", "The LO–TO splitting is from Born charges and ε∞ found by perturbation theory with r²SCAN.", "On a superlattice under 10 Å across the displacements may be off by 5% or more, since it has few of the long waves on which they rest.", "The sums over the modes are given whether or not the crystal survives to each temperature, and leave out anharmonicity and thermal expansion.", "An instability between the calculated wavevectors could be missed, as could a weak one to a uniform strain.", "The Debye temperature is that of a Debye spectrum with the same mean frequency, and can lie far from the usual one, which rests on the sound waves.", "The dispersion's lines are in the reciprocal axes of the conventional cell, and run from Γ up to the wave that doubles the primitive cell. A point with * is interpolated, which is least sure for the lowest branches, and can make a real mode imaginary. At ζ = 0 the longitudinal modes have their shift for that direction. On a superlattice under 10 Å across, a low mode with * can be off by half or more, as one was in our test of HfVGe.", "Wavevectors q are in the reciprocal axes of the conventional cell.", "The values leave out spin–orbit coupling.", "The remaining notes are on the crystal's structure and ground state.", "The gap in r²SCAN+rVV10 is typically 20 to 30% too narrow, by our tests."], "structure": {"cell": {"a": 4.078, "c": 48.019}, "sites": [["Ba", "6c", 0, 0, 0.1097], ["Sr", "6c", 0, 0, 0.3856], ["N", "6c", 0, 0, 0.2543], ["I", "3a", 0, 0, 0], ["I", "3b", 0, 0, 0.5]], "relaxed_in": "r²SCAN+rVV10", "starting_structure": "a calculated one, made by putting other elements into a structure from the Materials Project or the Crystallography Open Database and relaxing it with the learned potential PET-OMat"}, "values": {"has_imaginary_modes": false, "highest_frequency_cm-1": 410, "optical_frequencies_at_gamma_cm-1": [36, 36, 47, 47, 60, 60, 75, 83, 85, 85, 89, 89, 105, 169, 176, 191, 191, 193, 193, 351, 410], "frequencies_at_zone_boundary_cm-1": {"q = (0, 0, 3/2)": [21, 21, 22, 22, 40, 43, 55, 55, 56, 56, 85, 85, 89, 89, 105, 114, 171, 174, 192, 192, 192, 192, 410, 410], "q = (0, 1/2, 1)": [55, 66, 66, 69, 79, 79, 80, 91, 92, 100, 103, 105, 106, 110, 135, 138, 152, 155, 187, 188, 221, 227, 365, 371], "q = (1/2, 0, 1/2)": [56, 63, 69, 72, 75, 77, 82, 86, 94, 103, 104, 105, 106, 107, 135, 137, 152, 155, 187, 188, 221, 227, 368, 369]}, "dispersion_cm-1": {"(ζ, 0, 0)": {"ζ = 0": [0, 0, 0, 36, 36, 47, 47, 60, 68, 75, 83, 85, 85, 89, 89, 105, 169, 176, 191, 193, 193, 351, 353, 410], "ζ = 3/8*": [53, 60, 63, 69, 72, 75, 75, 82, 93, 99, 101, 102, 103, 105, 135, 136, 151, 153, 188, 189, 244, 248, 363, 371], "ζ = 3/4*": [44, 49, 49, 53, 63, 67, 72, 76, 80, 88, 93, 93, 98, 99, 122, 123, 154, 155, 189, 190, 289, 305, 347, 365], "ζ = 9/8*": [27, 28, 39, 42, 49, 53, 60, 63, 65, 73, 85, 87, 92, 95, 103, 106, 162, 164, 190, 192, 280, 314, 363, 375], "ζ = 3/2": [55, 66, 66, 69, 79, 79, 80, 91, 92, 100, 103, 105, 106, 110, 135, 138, 152, 155, 187, 188, 221, 227, 365, 371]}, "(ζ, ζ, 0)": {"ζ = 0": [0, 0, 0, 36, 36, 47, 47, 60, 68, 75, 83, 85, 85, 89, 89, 105, 169, 176, 191, 193, 193, 351, 353, 410], "ζ = 1/6*": [50, 55, 58, 62, 65, 65, 74, 78, 87, 89, 93, 95, 106, 109, 123, 124, 152, 153, 193, 195, 286, 294, 341, 359], "ζ = 1/4*": [61, 67, 67, 75, 77, 81, 82, 86, 93, 94, 101, 101, 121, 123, 133, 136, 147, 147, 209, 211, 254, 256, 331, 337], "ζ = 1/3*": [64, 66, 72, 78, 80, 83, 89, 91, 94, 99, 99, 101, 131, 131, 137, 140, 142, 142, 215, 215, 285, 287, 287, 290], "ζ = 1/2": [55, 66, 66, 69, 79, 79, 80, 91, 92, 100, 103, 105, 106, 110, 135, 138, 152, 155, 187, 188, 221, 227, 365, 371]}, "(0, 0, ζ)": {"ζ = 0": [0, 0, 0, 36, 36, 47, 47, 60, 60, 75, 83, 85, 85, 89, 89, 124, 169, 176, 191, 191, 193, 193, 410, 410], "ζ = 3/8*": [6, 6, 10, 35, 35, 48, 48, 60, 60, 70, 85, 85, 88, 89, 89, 123, 169, 176, 191, 191, 193, 193, 410, 410], "ζ = 3/4*": [11, 11, 21, 31, 31, 51, 51, 59, 59, 61, 85, 85, 89, 89, 96, 120, 170, 175, 191, 191, 193, 193, 410, 410], "ζ = 9/8*": [17, 17, 27, 27, 31, 51, 53, 53, 58, 58, 85, 85, 89, 89, 102, 117, 171, 174, 192, 192, 192, 192, 410, 410], "ζ = 3/2": [21, 21, 22, 22, 40, 43, 55, 55, 56, 56, 85, 85, 89, 89, 105, 114, 171, 174, 192, 192, 192, 192, 410, 410]}}, "density_of_states": {"bin_width_cm-1": 25, "percent_of_modes": [0, 4, 21, 23, 12, 9, 5, 6, 3, 3, 3, 1, 2, 3, 5, 0, 0]}, "mean_frequency_cm-1": 138, "mean_frequency_by_element_cm-1": {"Ba": 91, "Sr": 118, "N": 264, "I": 78}, "debye_temperature_of_the_mean_frequency_K": 264, "widest_gap_cm-1": 11, "branch_groups": [{"branches": 18, "range_cm-1": [0, 176], "kinetic_energy_percent": {"I": 33, "Ba": 33, "Sr": 32}}, {"branches": 6, "range_cm-1": [187, 410], "kinetic_energy_percent": {"N": 95}}], "zero_point_energy_meV_per_atom": 25.6, "vibrational_free_energy_meV_per_atom": {"50 K": 25, "100 K": 18, "200 K": -7, "298 K": -43, "600 K": -198, "1000 K": -464}, "vibrational_entropy_J_per_K_mol_atoms": {"50 K": 6.4, "100 K": 16.7, "200 K": 30.9, "298 K": 40.2, "600 K": 57.2, "1000 K": 69.8}, "isochoric_heat_capacity_J_per_K_mol_atoms": {"50 K": 11.1, "100 K": 18.1, "200 K": 22.5, "298 K": 23.7, "600 K": 24.6, "1000 K": 24.8}, "isochoric_specific_heat_at_298_K_J_per_g_K": 0.26, "mean_on_site_force_constant_N_per_m": {"Ba": 79, "Sr": 81, "N": 62, "I": 49}, "rms_displacement_along_one_axis_at_298_K_Å": {"Ba": 0.102, "Sr": 0.1, "N": 0.116, "I": 0.112}, "rms_displacement_along_one_axis_at_0_K_Å": {"Ba": 0.04, "Sr": 0.043, "N": 0.072, "I": 0.043}, "rms_displacement_by_axis_at_298_K_Å": {"Ba": {"c": 0.097, "perpendicular to c": 0.105}, "Sr": {"c": 0.097, "perpendicular to c": 0.102}, "N": {"c": 0.119, "perpendicular to c": 0.114}, "I": {"c": 0.107, "perpendicular to c": 0.114}}}, "ground_state": {"method": "r²SCAN+rVV10", "program": "dft", "energy_above_hull_meV_per_atom": 7, "magnetic_order": "none"}, "notes_on_the_results": {"notes": ["The optical frequencies at Γ are without the shift of the longitudinal modes, which takes none above the highest.", "The zone's boundary is listed only where a wave doubles the cell. The softest mode there has 37% of its kinetic energy on Ba, 31% on Sr and 29% on I, and moves the atoms mostly perpendicular to c. I moves furthest."]}, "run_times": {"this_property": ["r²SCAN+rVV10 single point (8 atoms, 128 k-points): 17 s on 4 vCPUs (Intel Xeon).", "r²SCAN+rVV10 single point, 32 runs: from 7 s (8 atoms, 128 k-points) to 48 s (16 atoms, 64 k-points) on 16 vCPUs, summing to 11 min.", "r²SCAN DFPT permittivity and Born charges with their ground state (8 atoms, 100 k-points, further k-points of its own for the field's response): 50 s on 16 vCPUs (Intel Xeon).", "phonopy, phonon spectrum and thermal properties from given force constants (8 atoms): 2 s on 4 vCPUs (AMD EPYC).", "phonopy, phonon density of states from given force constants (8 atoms): 1 s on 4 vCPUs (AMD EPYC).", "phonopy, phonon dispersion from given force constants (8 atoms): 1 s on 4 vCPUs (AMD EPYC).", "Together these used 3.2 vCPU-hours."]}}